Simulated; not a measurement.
{"step": "NH3* → NH2* + H*", "face": "NiAl(100)", "about": "Part of a network of reactions for the thermal atomic layer deposition of NiAl on itself. The slab was cut from the crystal at rev-vdW-DF2's lattice (a = 2.881 Å), and is 8.6 Å thick, with its lowest 57% of atoms held and Al outermost. In rev-vdW-DF2 its surface energy is 26% above that of the lowest face that was tried, (110), at chemical potentials midway between those of the film's equilibria with its two neighbouring solids. In rev-vdW-DF2's tests of this slab with Cl, CO and an adatom, a finer k-mesh than the energies' moved an energy of adsorption by up to 0.02 eV (1.4%), a wider cell (where the site was the same) by 0.007 eV (0.4%), and more held layers by 0.03 eV (1.9%), where the percentages are of those energies' mean size.", "method": "Plane-wave PAW DFT in our DFT code. rev-vdW-DF2 made the structures and vibrations, from starts that learned potentials proposed, and r²SCAN+rVV10, optB88-vdW and RPBE are single points on those structures. optB88-vdW is close kin to rev-vdW-DF2, so their agreement shows little, and RPBE has no dispersion, so it binds large fragments too weakly. A star marks what is adsorbed. Each fragment is alone in its cell on a clean face, where a film that grows is crowded and rough. Energies are electronic, with no zero-point energy unless they say so. The slab is Al48Ni36, with its lowest 48 atoms held, in a cell of 1.00 nm² by 25 Å, with a dipole correction. Its k-mesh is 2×2 shifted for structures and 3×3 shifted for energies, which are extrapolated from a Gaussian smearing of 0.2 eV. Each energy had a search for lower electronic states. rev-vdW-DF2's also tested for a magnet, and the other methods have spin only where it found one. Wavenumbers are with the slab held still, so by the reduced mass the stretch of a bond to one of its atoms is too low, by up to about half where that atom is much the lighter. Reactants and products are each at their lowest found, and apart, from runs that aren't among those timed here. Free molecules and solids were relaxed in rev-vdW-DF2 too, in cells and meshes of their own, and each method has one cutoff for them and the slab. Atoms count as bonded within 1.22 times the sum of their covalent radii plus 0.1 Å, and hollows of different stacking aren't told apart.", "search": "The learned potential PET-MAD began 18 scans and 40 guesses with the bonds half made, and refined the lowest, which it also tried at 24 other places. Another learned potential climbed from 32 copies of the lowest tops. DFT tried 1 of the lowest paths, and a lower one may exist. Moves between sites and conformers are taken to be faster than the step. One calculator jumped between all these structures, which is the likely cause of any warning on its trajectory's energy.", "known_errors": ["Against 15 barriers of small molecules on Ru, Rh, Ir and NiAl, derived from measurements (three are those of functionals that match molecular beams, one of them RPBE), the mean absolute error was 0.41 eV (46% of the mean size) in rev-vdW-DF2, 0.50 (55%) in r²SCAN+rVV10, 0.35 (39%) in optB88-vdW and 0.16 (18%) in RPBE. On average rev-vdW-DF2 put the 7 from the gas 0.56 eV (77%) too low, the 5 splittings on the surface 0.29 eV (31%) too low and the 3 recombinations 0.28 eV (22%) too high. In rev-vdW-DF2, 29 differences between them of over 0.2 eV (0.87 on average) were 58% off, and 86% had the right sign. So rev-vdW-DF2 missed our pass mark (0.2 eV and 25%, with differences under 50% off and 85% right in sign). RPBE met it. Trends between faces are barely tested. No measured case had a halogen, a precursor or a large ligand, or was on Mo or a silicide.", "A random 162 steps were searched again on PET-MAD alone, about three times as hard and from another seed. In rev-vdW-DF2 its top was over 0.1 eV lower (about 14% of a typical barrier) in 24, and that much higher in 11. Only 10 of the lower ones were converged saddles that lead to the products, and those were at most 0.5 eV lower.", "As a test of the program alone, VASP made r²SCAN+rVV10 single points on the same structures for 1099 steps of smaller fragments without spin. Its barriers differed from our DFT code's by a mean 0.004 eV (0.6% of their mean size), and by at most 0.03."], "outcome": "The top is a saddle that was converged on DFT's forces, with a negative curvature along its mode. DFT relaxations from its two sides gave the structures before and after it. Those could stop at 0.05 eV/Å, so either may be a shelf and no true minimum.", "top_above_the_reactants_eV": {"rev-vdW-DF2": 0.83, "r²SCAN+rVV10": 0.96, "optB88-vdW": 0.79, "RPBE": 0.9, "range": "0.17 eV, 20% of their mean size (0.17 eV without RPBE)"}, "top_above_the_free_molecule_eV": {"rev-vdW-DF2": -0.47, "r²SCAN+rVV10": -0.47, "optB88-vdW": -0.5, "RPBE": -0.01, "range": "0.49 eV, 135% of their mean size (0.03 eV without RPBE)", "signs": "too near zero to tell"}, "reaction_energy_eV": {"rev-vdW-DF2": -0.99, "r²SCAN+rVV10": -1.05, "optB88-vdW": -1.1, "RPBE": -0.87, "range": "0.23 eV, 23% of their mean size (0.11 eV without RPBE)", "signs": "agree"}, "rates": {"about": "By transition-state theory, at kT/h over the highest in free energy of the top and the two sides, with no tunnelling, diffusion or count of equivalent paths. Where two fragments meet, a constant is per site, and is to be multiplied by both coverages. The adsorbate's atoms vibrate harmonically on a rigid slab, with imaginary modes and those under 50 cm⁻¹ raised to that, which understates the entropy of what is loosely bound.", "°C": [200, 300, 400], "forward": {"rev-vdW-DF2_zero_point_change_to_the_top_eV": -0.22, "rev-vdW-DF2_prefactor_over_the_top_at_300_°C_per_s": "1.4e+12", "log10_rate_constant_per_s": {"rev-vdW-DF2": [5.6, 6.8, 7.6], "r²SCAN+rVV10": [4.2, 5.6, 6.6], "optB88-vdW": [6.0, 7.1, 7.9], "RPBE": [4.8, 6.2, 7.1], "range": [1.8, 1.5, 1.3], "range_without_RPBE": [1.8, 1.5, 1.3]}}, "backward": {"rev-vdW-DF2_zero_point_change_to_the_top_eV": -0.08, "rev-vdW-DF2_prefactor_over_the_top_at_300_°C_per_s": "1.9e+13", "log10_rate_constant_per_s": {"rev-vdW-DF2": [-5.4, -2.1, 0.3], "r²SCAN+rVV10": [-7.3, -3.7, -1.1], "optB88-vdW": [-6.1, -2.7, -0.2], "RPBE": [-4.8, -1.6, 0.7], "range": [2.5, 2.1, 1.8], "range_without_RPBE": [1.9, 1.6, 1.4]}}, "from_the_gas": {"about": "Of an ideal gas that is trapped at every collision, and then either leaves or takes this step, on 15 sites a nm².", "collisions_per_site_and_s_at_10_Pa": [20000.0, 18000.0, 16000.0], "log10_chance_per_collision": {"rev-vdW-DF2": [0.0, 0.0, 0.0], "r²SCAN+rVV10": [0.0, 0.0, 0.0], "optB88-vdW": [0.0, 0.0, 0.0], "RPBE": [-1.7, -1.9, -1.9], "range": [1.7, 1.9, 1.9], "range_without_RPBE": [0.0, 0.0, 0.0]}}}, "in_rev-vdW-DF2": {"apart": {"NH3*": "N to 1 Al", "H*": "H to 1 Al", "NH2*": "N to 2 Al"}, "along_the_path": {"before": {"eV_against_the_top_on_the_structures_mesh": -0.88, "parting_N1–H2_Å": 1.03, "bonded": "N to 1 Al"}, "top": {"eV_against_the_top_on_the_structures_mesh": 0.0, "parting_N1–H2_Å": 1.52, "bonded": "N to 1 Al; H to 1 Al"}, "after": {"eV_against_the_top_on_the_structures_mesh": -1.77, "parting_N1–H2_Å": 4.32, "bonded": "N to 2 Al; H to 1 Al"}}, "at_the_top": {"bonds_to_the_slab_Å": {"N1–Al(s)": [1.9], "H2–Al(s)": [1.84]}, "own_bonds_Å": {"N1–H3": 1.02, "N1–H4": 1.02}, "bader_charge_e": -0.88, "bader_charges_e": {"N1": -1.32, "H2": -0.28, "H3": 0.36, "H4": 0.36}, "work_function_eV": {"clean": 4.22, "with_it": 3.97}, "largest_move_of_a_slab_atom_Å": 0.18, "wavenumbers_cm-1": "1284i 144 213 273 486 611 647 861 1055 1485 3364 3463", "structure_Å": "N1 0.00 0.00 1.96; H2 0.83 1.24 1.67; H3 -0.79 0.31 2.53; H4 0.59 -0.61 2.53; Al(s) -0.22 -0.33 0.10; Al(s) 1.43 2.14 0.17"}}, "notes": ["No barrier was sought between the gas and its adsorbed state."], "run_times": ["a search for a fragment's poses with the learned potential PET-MAD (88 atoms): 83 s on 16 vCPUs (AMD EPYC).", "a search for a step's saddles with the learned potential PET-MAD (88 atoms): 940 s on 16 vCPUs (Intel Xeon).", "rev-vdW-DF2 search for a saddle and its ends in our DFT code, with the learned potential PET-MAD choosing the steps (88 atoms): 1,100 s on 16 vCPUs (Intel Xeon).", "rev-vdW-DF2 relaxation of a slab in our DFT code (84 atoms): 53 s on 16 vCPUs (Intel Xeon).", "rev-vdW-DF2 single point on a slab in our DFT code, with a search for lower electronic states, 3 runs (84 to 88 atoms): 25 to 516 s each on 16 vCPUs (AMD EPYC, Intel Xeon).", "r²SCAN+rVV10 single point on a slab in our DFT code, with a search for lower electronic states, 2 runs (84 to 88 atoms): 121 to 214 s each on 16 vCPUs (AMD EPYC, Intel Xeon).", "optB88-vdW single point on a slab in our DFT code, with a search for lower electronic states, 2 runs (84 to 88 atoms): 37 to 41 s each on 16 vCPUs (AMD EPYC).", "RPBE single point on a slab in our DFT code, with a search for lower electronic states, 2 runs (84 to 88 atoms): 35 to 58 s each on 16 vCPUs (AMD EPYC, Intel Xeon).", "searches for saddles and their ends with a learned potential, and not DFT (88 atoms): 16 s on one shared H100.", "rev-vdW-DF2 force constants of an adsorbate by finite differences in our DFT code (88 atoms): 569 s on 16 vCPUs (Intel Xeon)."]}